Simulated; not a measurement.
{"formula": "AgMgSnSe4", "space_group": "Imma", "property": "Mössbauer parameters", "of": {"nucleus": "119Sn"}, "method": {"name": "r²SCAN+rVV10", "program": "dft", "known_error": "In our tests its isomer shifts missed 27 measured ones by 0.12 mm/s on average, and its splittings were typically a quarter off, and too large for tin(II)."}, "notes": ["The parameters are for atoms at rest. Velocities are for the γ ray of 23.87 keV. The splitting has the sign of eQVzz, for the excited level's tabulated quadrupole moment Q of −132 mb (Stone, IAEA, INDC(NDS)-0833, 2021).", "The isomer shift is against CaSnO₃ or SnO₂, from the density at the nucleus by a straight line that is fitted to the measured shifts of 27 sites. How well it ranks similar crystals hasn't been tested.", "Spin–orbit coupling is left out, which can move the gradients at and beside Sn. In our tests it moved some heavy elements' by next to nothing, and Bi's in Bi₂Se₃ by over half."], "structure": {"cell": {"a": 8.271, "b": 8.359, "c": 9.645}, "sites": [["Ag", "4e", 0, 0.25, 0.5918], ["Mg", "4a", 0, 0, 0], ["Sn", "4c", 0.25, 0.25, 0.25], ["Se", "8h", 0, 0.033, 0.2775], ["Se", "8i", 0.2033, 0.25, -0.0223]], "relaxed_in": "r²SCAN+rVV10", "starting_structure": "a calculated one from the Alexandria database"}, "values": {"sites": {"Sn": {"isomer_shift_mm_per_s": 1.51, "quadrupole_splitting_mm_per_s": 0.75, "Vzz_1e21_V_per_m2": -8.75, "asymmetry": 0.49, "Vzz_axis": "towards a neighbouring Se"}}}, "ground_state": {"method": "r²SCAN+rVV10", "program": "dft", "energy_above_hull_meV_per_atom": 98, "magnetic_order": "none"}, "notes_on_the_results": {"notes": ["By Löwdin's projections, Sn's valence shell holds 1.29 s and 2.08 p electrons, of which the p orbital along the axis of Vzz holds 0.72 electrons, and the two across it 0.68 each on average. These counts move charge from anions to cations, so they compare only between sites with like neighbours, and to about 0.03 electron. In our tests an imbalance of under 0.2 electron followed the gradient poorly. In a few test crystals an s electron was worth about +3.6 mm/s of shift, and a p electron −0.4."]}, "run_times": {"this_property": ["r²SCAN+rVV10 single point with electric field gradients, 2 runs (14 atoms): 14 s (288 k-points) and 23 s (576 k-points) on 16 vCPUs (AMD EPYC).", "r²SCAN+rVV10 single point (14 atoms, 288 k-points): 21 s on 16 vCPUs (AMD EPYC).", "Together these used 15 vCPU-minutes."]}}